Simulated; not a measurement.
{"material": "amorphous Nd₀.₆Sc₀.₄O₁.₅ on GaN", "family": "amorphous insulators on GaN and silicon carbide", "design": {"channel": "GaN", "host": "Nd", "guest": "Sc", "share": 0.4, "nitrogen": 0}, "what": "one periodic stack of amorphous Nd₀.₆Sc₀.₄O₁.₅ and GaN(0001), with two interfaces", "formula": "Ga120Nd24Sc16H18N120O69", "method": "Quenched from the melt with the learned potential PET-MAD, and partly relaxed in r²SCAN (our DFT code) with the channel's inner planes held. The barriers use this stack's line-up, HSE06 edges for the channel, and dielectric-dependent PBE0 edges for the vibrating glass. The channel is two mirrored halves, whose backs are capped with hydrogen and face each other across a gap.", "check_against_measurements": {"summary": "Barriers for holes were compared with 18 photoemission values from three groups, mostly of simple oxides on GaN. A change of insulator within one group's values was 0.63 eV off, against 1.03 eV for predicting no change, but among the metal oxides alone it was hardly better than predicting no change. Barriers for electrons failed the same check (1.6 eV off, no better than no change), and oxynitrides, the interface's own dipole and the other properties are unchecked.", "properties": {"barrier for holes": {"bar": "missed, with an error in a change of 0.63 eV, where 0.5 was allowed and predicting no change gives 1.03", "least_change_taken_as_resolved": "0.65 eV"}}, "failed": {"barrier for electrons": "an error in a change of 1.63 eV, against a bar of 0.50 and 1.60 for predicting no change"}}, "known_limit": "Against 12 measured cases on GaN and SiC, ten of this method's conduction edges were within about 0.8 eV, as often high as low. MgO's was about 3 eV too low, and that of an oxide of Al and Ti 1.5 eV too high. So a change in the barrier for electrons between insulators was no better than predicting none. Where our DFT code holds a lanthanide's 4f shell in the core, it uses pslibrary's PAW files with an added f projector. That projector was set by agreement with VASP, so a repeat in VASP isn't wholly independent.", "caveats": ["The learned potential treated Nd as La. DFT has Nd with its 4f shell in the core, so the edges leave out any 4f levels.", "By our own rule, a cell is partly crystallised if its cations' strongest Bragg peak is over half a perfect crystal's. Glassy ones have 0.15 to 0.4 of it, and some lie between.", "The hybrid's gaps of these glasses can miss those of real films by about 2 eV either way. Silica's is 9.9 eV against a measured 8.9 (Afanas'ev and Stesmans, 2000), and MgO's barriers on GaN are 2.3 eV for holes and 0.1 for electrons, against a measured 1.2 and 2.8 (Supardan and colleagues, 2019)."], "quench_ps": 13.8, "partly_crystallised": false, "strongest_bragg_peak_of_the_cations": 0.295, "barriers_ev": {"electrons": 1.348, "holes": 0.806}, "r2scan_gap_at_one_k_point_ev": 2.4, "largest_force_left_ev_angstrom": 0.208, "structure_from_learned_potential": {"lattice_angstrom": [[9.567, 5.524, 0.0], [-9.567, 5.524, 0.0], [0.0, 0.0, 47.28]], "sites_fractional": [["Ga", 0.9977, 0.4911, 0.5967], ["Ga", 0.1673, 0.8241, 0.5958], ["Ga", 0.997, 0.9882, 0.5931], ["Ga", 0.1662, 0.3259, 0.5945], ["Ga", 0.3293, 0.6539, 0.5936], ["Ga", 0.3315, 0.1609, 0.5951], ["Ga", 0.4975, 0.4956, 0.5926], ["Ga", 0.6682, 0.8275, 0.5827], ["Ga", 0.5012, 0.9991, 0.5929], ["Ga", 0.6648, 0.3272, 0.5949], ["Ga", 0.8306, 0.6566, 0.592], ["Ga", 0.8306, 0.1562, 0.5941], ["N", 0.1651, 0.6578, 0.5809], ["N", 0.3306, 0.9932, 0.5807], ["N", 0.1635, 0.1584, 0.5803], ["N", 0.3305, 0.4916, 0.5792], ["N", 0.4978, 0.8258, 0.5803], ["N", 0.4983, 0.3279, 0.5806], ["N", 0.6652, 0.6592, 0.5779], ["N", 0.8354, 0.9944, 0.5782], ["N", 0.6674, 0.1637, 0.5798], ["N", 0.8332, 0.4907, 0.5803], ["N", 0.0005, 0.8235, 0.5803], ["N", 0.9989, 0.3259, 0.5814], ["Ga", 0.1653, 0.6652, 0.5393], ["Ga", 0.3319, 0.9992, 0.5391], ["Ga", 0.167, 0.1663, 0.539], ["Ga", 0.3325, 0.4986, 0.5383], ["Ga", 0.4968, 0.8326, 0.5375], ["Ga", 0.4998, 0.3317, 0.539], ["Ga", 0.6665, 0.6629, 0.5366], ["Ga", 0.8367, 0.0027, 0.5369], ["Ga", 0.6672, 0.1672, 0.5387], ["Ga", 0.8338, 0.4976, 0.539], ["Ga", 0.0009, 0.8322, 0.5388], ["Ga", 0.0005, 0.3334, 0.5396], ["N", 0.0, 0.5, 0.525], ["N", 0.1667, 0.8333, 0.525], ["N", 0.0, 0.0, 0.525], ["N", 0.1667, 0.3333, 0.525], ["N", 0.3333, 0.6667, 0.525], ["N", 0.3333, 0.1667, 0.525], ["N", 0.5, 0.5, 0.525], ["N", 0.6667, 0.8333, 0.525], ["N", 0.5, 0.0, 0.525], ["N", 0.6667, 0.3333, 0.525], ["N", 0.8333, 0.6667, 0.525], ["N", 0.8333, 0.1667, 0.525], ["Ga", 0.0, 0.5, 0.4836], ["Ga", 0.1667, 0.8333, 0.4836], ["Ga", 0.0, 0.0, 0.4836], ["Ga", 0.1667, 0.3333, 0.4836], ["Ga", 0.3333, 0.6667, 0.4836], ["Ga", 0.3333, 0.1667, 0.4836], ["Ga", 0.5, 0.5, 0.4836], ["Ga", 0.6667, 0.8333, 0.4836], ["Ga", 0.5, 0.0, 0.4836], ["Ga", 0.6667, 0.3333, 0.4836], ["Ga", 0.8333, 0.6667, 0.4836], ["Ga", 0.8333, 0.1667, 0.4836], ["N", 0.1667, 0.6667, 0.47], ["N", 0.3333, 1.0, 0.47], ["N", 0.1667, 0.1667, 0.47], ["N", 0.3333, 0.5, 0.47], ["N", 0.5, 0.8333, 0.47], ["N", 0.5, 0.3333, 0.47], ["N", 0.6667, 0.6667, 0.47], ["N", 0.8333, 1.0, 0.47], ["N", 0.6667, 0.1667, 0.47], ["N", 0.8333, 0.5, 0.47], ["N", 0.0, 0.8333, 0.47], ["N", 1.0, 0.3333, 0.47], ["Ga", 0.1667, 0.6667, 0.4286], ["Ga", 0.3333, 1.0, 0.4286], ["Ga", 0.1667, 0.1667, 0.4286], ["Ga", 0.3333, 0.5, 0.4286], ["Ga", 0.5, 0.8333, 0.4286], ["Ga", 0.5, 0.3333, 0.4286], ["Ga", 0.6667, 0.6667, 0.4286], ["Ga", 0.8333, 1.0, 0.4286], ["Ga", 0.6667, 0.1667, 0.4286], ["Ga", 0.8333, 0.5, 0.4286], ["Ga", 0.0, 0.8333, 0.4286], ["Ga", 1.0, 0.3333, 0.4286], ["N", 0.0, 0.5, 0.4151], ["N", 0.1667, 0.8333, 0.4151], ["N", 0.0, 0.0, 0.4151], ["N", 0.1667, 0.3333, 0.4151], ["N", 0.3333, 0.6667, 0.4151], ["N", 0.3333, 0.1667, 0.4151], ["N", 0.5, 0.5, 0.4151], ["N", 0.6667, 0.8333, 0.4151], ["N", 0.5, 0.0, 0.4151], ["N", 0.6667, 0.3333, 0.4151], ["N", 0.8333, 0.6667, 0.4151], ["N", 0.8333, 0.1667, 0.4151], ["Ga", 0.0, 0.5, 0.3737], ["Ga", 0.1667, 0.8333, 0.3737], ["Ga", 0.0, 0.0, 0.3737], ["Ga", 0.1667, 0.3333, 0.3737], ["Ga", 0.3333, 0.6667, 0.3737], ["Ga", 0.3333, 0.1667, 0.3737], ["Ga", 0.5, 0.5, 0.3737], ["Ga", 0.6667, 0.8333, 0.3737], ["Ga", 0.5, 0.0, 0.3737], ["Ga", 0.6667, 0.3333, 0.3737], ["Ga", 0.8333, 0.6667, 0.3737], ["Ga", 0.8333, 0.1667, 0.3737], ["N", 0.1667, 0.6667, 0.3602], ["N", 0.3333, 1.0, 0.3602], ["N", 0.1667, 0.1667, 0.3602], ["N", 0.3333, 0.5, 0.3602], ["N", 0.5, 0.8333, 0.3602], ["N", 0.5, 0.3333, 0.3602], ["N", 0.6667, 0.6667, 0.3602], ["N", 0.8333, 1.0, 0.3602], ["N", 0.6667, 0.1667, 0.3602], ["N", 0.8333, 0.5, 0.3602], ["N", 0.0, 0.8333, 0.3602], ["N", 1.0, 0.3333, 0.3602], ["H", 0.3333, 1.0, 0.3386], ["H", 0.1667, 0.1667, 0.3386], ["H", 0.3333, 0.5, 0.3386], ["H", 0.5, 0.8333, 0.3386], ["H", 0.6667, 0.6667, 0.3386], ["H", 0.6667, 0.1667, 0.3386], ["H", 0.8333, 0.5, 0.3386], ["H", 0.0, 0.8333, 0.3386], ["H", 1.0, 0.3333, 0.3386], ["Ga", 0.0049, 0.4998, 0.0002], ["Ga", 0.1719, 0.8338, 0.998], ["Ga", 0.0014, 0.0009, 0.9979], ["Ga", 0.175, 0.3347, 0.9997], ["Ga", 0.3397, 0.6713, 0.9992], ["Ga", 0.3281, 0.1607, 0.9998], ["Ga", 0.5065, 0.5007, 0.9989], ["Ga", 0.6722, 0.8301, 0.9985], ["Ga", 0.5054, 0.004, 0.001], ["Ga", 0.6757, 0.3365, 0.0115], ["Ga", 0.8343, 0.6588, 0.0003], ["Ga", 0.8391, 0.1672, 0.0009], ["N", 0.1716, 0.6681, 0.0128], ["N", 0.3348, 0.9987, 0.0137], ["N", 0.1673, 0.1661, 0.0137], ["N", 0.3411, 0.5042, 0.0129], ["N", 0.5065, 0.8357, 0.0126], ["N", 0.5023, 0.3305, 0.0131], ["N", 0.6697, 0.6639, 0.0138], ["N", 0.8351, 0.9981, 0.0133], ["N", 0.6731, 0.1671, 0.0155], ["N", 0.8439, 0.5007, 0.0165], ["N", 0.0025, 0.8315, 0.0116], ["N", 0.0072, 0.3349, 0.0137], ["Ga", 0.1679, 0.6676, 0.0545], ["Ga", 0.3328, 0.9993, 0.0548], ["Ga", 0.1657, 0.1663, 0.0548], ["Ga", 0.3341, 0.5009, 0.0544], ["Ga", 0.5012, 0.8329, 0.0544], ["Ga", 0.4969, 0.3331, 0.0557], ["Ga", 0.6668, 0.6666, 0.0547], ["Ga", 0.8337, 0.9989, 0.0545], ["Ga", 0.6673, 0.1636, 0.0568], ["Ga", 0.8378, 0.5035, 0.0572], ["Ga", 0.0011, 0.834, 0.0538], ["Ga", 0.0013, 0.3339, 0.0548], ["N", 0.0, 0.5, 0.0685], ["N", 0.1667, 0.8333, 0.0685], ["N", 0.0, 0.0, 0.0685], ["N", 0.1667, 0.3333, 0.0685], ["N", 0.3333, 0.6667, 0.0685], ["N", 0.3333, 0.1667, 0.0685], ["N", 0.5, 0.5, 0.0685], ["N", 0.6667, 0.8333, 0.0685], ["N", 0.5, 0.0, 0.0685], ["N", 0.6667, 0.3333, 0.0685], ["N", 0.8333, 0.6667, 0.0685], ["N", 0.8333, 0.1667, 0.0685], ["Ga", 0.0, 0.5, 0.1099], ["Ga", 0.1667, 0.8333, 0.1099], ["Ga", 0.0, 0.0, 0.1099], ["Ga", 0.1667, 0.3333, 0.1099], ["Ga", 0.3333, 0.6667, 0.1099], ["Ga", 0.3333, 0.1667, 0.1099], ["Ga", 0.5, 0.5, 0.1099], ["Ga", 0.6667, 0.8333, 0.1099], ["Ga", 0.5, 0.0, 0.1099], ["Ga", 0.6667, 0.3333, 0.1099], ["Ga", 0.8333, 0.6667, 0.1099], ["Ga", 0.8333, 0.1667, 0.1099], ["N", 0.1667, 0.6667, 0.1234], ["N", 0.3333, 1.0, 0.1234], ["N", 0.1667, 0.1667, 0.1234], ["N", 0.3333, 0.5, 0.1234], ["N", 0.5, 0.8333, 0.1234], ["N", 0.5, 0.3333, 0.1234], ["N", 0.6667, 0.6667, 0.1234], ["N", 0.8333, 1.0, 0.1234], ["N", 0.6667, 0.1667, 0.1234], ["N", 0.8333, 0.5, 0.1234], ["N", 0.0, 0.8333, 0.1234], ["N", 1.0, 0.3333, 0.1234], ["Ga", 0.1667, 0.6667, 0.1648], ["Ga", 0.3333, 1.0, 0.1648], ["Ga", 0.1667, 0.1667, 0.1648], ["Ga", 0.3333, 0.5, 0.1648], ["Ga", 0.5, 0.8333, 0.1648], ["Ga", 0.5, 0.3333, 0.1648], ["Ga", 0.6667, 0.6667, 0.1648], ["Ga", 0.8333, 1.0, 0.1648], ["Ga", 0.6667, 0.1667, 0.1648], ["Ga", 0.8333, 0.5, 0.1648], ["Ga", 0.0, 0.8333, 0.1648], ["Ga", 1.0, 0.3333, 0.1648], ["N", 0.0, 0.5, 0.1783], ["N", 0.1667, 0.8333, 0.1783], ["N", 0.0, 0.0, 0.1783], ["N", 0.1667, 0.3333, 0.1783], ["N", 0.3333, 0.6667, 0.1783], ["N", 0.3333, 0.1667, 0.1783], ["N", 0.5, 0.5, 0.1783], ["N", 0.6667, 0.8333, 0.1783], ["N", 0.5, 0.0, 0.1783], ["N", 0.6667, 0.3333, 0.1783], ["N", 0.8333, 0.6667, 0.1783], ["N", 0.8333, 0.1667, 0.1783], ["Ga", 0.0, 0.5, 0.2197], ["Ga", 0.1667, 0.8333, 0.2197], ["Ga", 0.0, 0.0, 0.2197], ["Ga", 0.1667, 0.3333, 0.2197], ["Ga", 0.3333, 0.6667, 0.2197], ["Ga", 0.3333, 0.1667, 0.2197], ["Ga", 0.5, 0.5, 0.2197], ["Ga", 0.6667, 0.8333, 0.2197], ["Ga", 0.5, 0.0, 0.2197], ["Ga", 0.6667, 0.3333, 0.2197], ["Ga", 0.8333, 0.6667, 0.2197], ["Ga", 0.8333, 0.1667, 0.2197], ["N", 0.1667, 0.6667, 0.2333], ["N", 0.3333, 1.0, 0.2333], ["N", 0.1667, 0.1667, 0.2333], ["N", 0.3333, 0.5, 0.2333], ["N", 0.5, 0.8333, 0.2333], ["N", 0.5, 0.3333, 0.2333], ["N", 0.6667, 0.6667, 0.2333], ["N", 0.8333, 1.0, 0.2333], ["N", 0.6667, 0.1667, 0.2333], ["N", 0.8333, 0.5, 0.2333], ["N", 0.0, 0.8333, 0.2333], ["N", 1.0, 0.3333, 0.2333], ["H", 0.3333, 1.0, 0.2548], ["H", 0.1667, 0.1667, 0.2548], ["H", 0.3333, 0.5, 0.2548], ["H", 0.5, 0.8333, 0.2548], ["H", 0.6667, 0.6667, 0.2548], ["H", 0.6667, 0.1667, 0.2548], ["H", 0.8333, 0.5, 0.2548], ["H", 0.0, 0.8333, 0.2548], ["H", 1.0, 0.3333, 0.2548], ["Sc", 0.899, 0.522, 0.717], ["Nd", 0.3558, 0.4359, 0.8098], ["O", 0.3198, 0.9375, 0.7248], ["O", 0.5219, 0.7025, 0.8184], ["O", 0.6729, 0.718, 0.7687], ["O", 0.0267, 0.1623, 0.6826], ["Nd", 0.2777, 0.7025, 0.7216], ["O", 0.1236, 0.2659, 0.7723], ["O", 0.1392, 0.6862, 0.8111], ["O", 0.1767, 0.9356, 0.8536], ["Nd", 0.691, 0.4064, 0.7867], ["O", 0.8076, 0.1136, 0.6313], ["O", 0.5082, 0.9898, 0.6311], ["Nd", 0.1405, 0.3381, 0.8768], ["O", 0.508, 0.2212, 0.8547], ["Sc", 0.4251, 0.9174, 0.9324], ["O", 0.7069, 0.4629, 0.7396], ["O", 0.8574, 0.6537, 0.7978], ["O", 0.0298, 0.5994, 0.7536], ["Nd", 0.6624, 0.6534, 0.7171], ["Sc", 0.1355, 0.1263, 0.6513], ["O", 0.9057, 0.3517, 0.7105], ["Sc", 0.2992, 0.1532, 0.8534], ["Sc", 0.6417, 0.4818, 0.653], ["Nd", 0.0663, 0.4517, 0.7921], ["O", 0.5057, 0.5206, 0.6313], ["O", 0.7015, 0.0215, 0.6848], ["Nd", 0.5865, 0.4576, 0.869], ["O", 0.8159, 0.2892, 0.8032], ["O", 0.0066, 0.0121, 0.9594], ["O", 0.7768, 0.999, 0.8662], ["O", 0.9403, 0.235, 0.907], ["O", 0.1082, 0.9408, 0.7687], ["Sc", 0.5084, 0.7481, 0.7742], ["O", 0.2249, 0.5065, 0.6877], ["O", 0.2371, 0.1806, 0.8167], ["O", 0.5657, 0.1778, 0.6958], ["O", 0.2552, 0.7841, 0.9048], ["Nd", 0.8881, 0.943, 0.7655], ["O", 0.7964, 0.5804, 0.9653], ["O", 0.8375, 0.9233, 0.8132], ["O", 0.7345, 0.7929, 0.6773], ["O", 0.3451, 0.6849, 0.9584], ["Nd", 0.1593, 0.004, 0.9281], ["Nd", 0.9577, 0.7672, 0.6625], ["O", 0.6643, 0.3748, 0.9066], ["Nd", 0.2562, 0.7938, 0.8525], ["O", 0.1526, 0.9898, 0.6802], ["Nd", 0.6153, 0.0337, 0.7278], ["Nd", 0.9481, 0.9271, 0.8599], ["O", 0.1915, 0.3573, 0.9609], ["O", 0.7311, 0.7074, 0.8576], ["O", 0.1658, 0.7984, 0.6351], ["Sc", 0.1667, 0.6558, 0.9376], ["Sc", 0.3635, 0.5252, 0.939], ["O", 0.502, 0.4831, 0.9598], ["Nd", 0.3694, 0.0076, 0.6647], ["Nd", 0.5762, 0.8452, 0.6514], ["O", 0.1659, 0.4439, 0.8334], ["Nd", 0.5685, 0.7836, 0.8707], ["O", 0.9105, 0.8666, 0.9083], ["Nd", 0.8163, 0.0103, 0.929], ["Nd", 0.5547, 0.273, 0.9473], ["O", 0.1503, 0.1308, 0.8847], ["Nd", 0.0865, 0.2997, 0.721], ["Sc", 0.0469, 0.7401, 0.783], ["O", 0.224, 0.1601, 0.7296], ["O", 0.523, 0.7855, 0.7302], ["Sc", 0.1735, 0.634, 0.6569], ["O", 0.5882, 0.4844, 0.8183], ["O", 0.4427, 0.288, 0.7703], ["O", 0.6571, 0.327, 0.6344], ["O", 0.3337, 0.6345, 0.633], ["O", 0.5045, 0.5917, 0.9059], ["O", 0.5304, 0.0486, 0.9636], ["Nd", 0.6205, 0.1437, 0.8825], ["O", 0.1861, 0.4952, 0.916], ["O", 0.437, 0.0862, 0.9134], ["Sc", 0.2329, 0.1595, 0.7742], ["O", 0.7795, 0.5525, 0.6863], ["O", 0.0739, 0.6677, 0.6924], ["O", 0.502, 0.943, 0.85], ["O", 0.6095, 0.9605, 0.7774], ["Sc", 0.7072, 0.6978, 0.8133], ["Sc", 0.1482, 0.956, 0.7222], ["O", 0.3587, 0.3719, 0.8592], ["O", 0.0011, 0.485, 0.6361], ["O", 0.0101, 0.5021, 0.9607], ["O", 0.1914, 0.3205, 0.6337], ["O", 0.8586, 0.0751, 0.7325], ["O", 0.5824, 0.9346, 0.9098], ["O", 0.4795, 0.4544, 0.6867], ["O", 0.7951, 0.6333, 0.6298], ["O", 0.9864, 0.9665, 0.6319], ["O", 0.327, 0.1619, 0.961], ["Nd", 0.7247, 0.6596, 0.9319], ["O", 0.3106, 0.5829, 0.7701], ["Sc", 0.3383, 0.4738, 0.6568], ["Sc", 0.0186, 0.3407, 0.9428], ["Nd", 0.8014, 0.2616, 0.662], ["O", 0.9181, 0.8541, 0.7207], ["O", 0.3781, 0.804, 0.6775], ["O", 0.1936, 0.834, 0.9585], ["Sc", 0.8605, 0.987, 0.6946], ["Nd", 0.4734, 0.2874, 0.7198], ["Nd", 0.7137, 0.0529, 0.8186], ["O", 0.6888, 0.8138, 0.9601], ["O", 0.3154, 0.1465, 0.634], ["O", 0.851, 0.183, 0.9626]]}, "structure_after_r2scan": {"lattice_angstrom": [[9.567, 5.524, 0.0], [-9.567, 5.524, 0.0], [0.0, 0.0, 47.28]], "sites_fractional": [["Ga", 0.9961, 0.4927, 0.5965], ["Ga", 0.1619, 0.826, 0.5967], ["Ga", 0.9947, 0.9905, 0.5932], ["Ga", 0.1638, 0.3287, 0.5947], ["Ga", 0.3279, 0.6577, 0.5948], ["Ga", 0.3271, 0.162, 0.5959], ["Ga", 0.4939, 0.4964, 0.5932], ["Ga", 0.6668, 0.8296, 0.5848], ["Ga", 0.4964, 0.0034, 0.594], ["Ga", 0.663, 0.3302, 0.596], ["Ga", 0.8285, 0.6591, 0.5929], ["Ga", 0.826, 0.1561, 0.5938], ["N", 0.1638, 0.6611, 0.5814], ["N", 0.3255, 0.9945, 0.5809], ["N", 0.1613, 0.1613, 0.5804], ["N", 0.3283, 0.4953, 0.5796], ["N", 0.4969, 0.8302, 0.5815], ["N", 0.4959, 0.329, 0.5812], ["N", 0.6622, 0.6605, 0.5785], ["N", 0.8331, 0.9955, 0.5782], ["N", 0.6632, 0.1659, 0.58], ["N", 0.8312, 0.4933, 0.5806], ["N", 0.9972, 0.8253, 0.5802], ["N", 0.9958, 0.3265, 0.5812], ["Ga", 0.1653, 0.6659, 0.5398], ["Ga", 0.331, 0.9993, 0.5395], ["Ga", 0.1668, 0.1667, 0.5392], ["Ga", 0.3322, 0.4991, 0.5387], ["Ga", 0.497, 0.8331, 0.5383], ["Ga", 0.4995, 0.3317, 0.5395], ["Ga", 0.6664, 0.6637, 0.5373], ["Ga", 0.8359, 0.0022, 0.5372], ["Ga", 0.6665, 0.1677, 0.539], ["Ga", 0.8334, 0.498, 0.5394], ["Ga", 0.0005, 0.8323, 0.5391], ["Ga", 0.0001, 0.3333, 0.5397], ["N", 0.0, 0.5, 0.525], ["N", 0.1667, 0.8333, 0.525], ["N", 0.0, 0.0, 0.525], ["N", 0.1667, 0.3333, 0.525], ["N", 0.3333, 0.6667, 0.525], ["N", 0.3333, 0.1667, 0.525], ["N", 0.5, 0.5, 0.525], ["N", 0.6667, 0.8333, 0.525], ["N", 0.5, 0.0, 0.525], ["N", 0.6667, 0.3333, 0.525], ["N", 0.8333, 0.6667, 0.525], ["N", 0.8333, 0.1667, 0.525], ["Ga", 0.0, 0.5, 0.4836], ["Ga", 0.1667, 0.8333, 0.4836], ["Ga", 0.0, 0.0, 0.4836], ["Ga", 0.1667, 0.3333, 0.4836], ["Ga", 0.3333, 0.6667, 0.4836], ["Ga", 0.3333, 0.1667, 0.4836], ["Ga", 0.5, 0.5, 0.4836], ["Ga", 0.6667, 0.8333, 0.4836], ["Ga", 0.5, 0.0, 0.4836], ["Ga", 0.6667, 0.3333, 0.4836], ["Ga", 0.8333, 0.6667, 0.4836], ["Ga", 0.8333, 0.1667, 0.4836], ["N", 0.1667, 0.6667, 0.47], ["N", 0.3333, 1.0, 0.47], ["N", 0.1667, 0.1667, 0.47], ["N", 0.3333, 0.5, 0.47], ["N", 0.5, 0.8333, 0.47], ["N", 0.5, 0.3333, 0.47], ["N", 0.6667, 0.6667, 0.47], ["N", 0.8333, 1.0, 0.47], ["N", 0.6667, 0.1667, 0.47], ["N", 0.8333, 0.5, 0.47], ["N", 0.0, 0.8333, 0.47], ["N", 1.0, 0.3333, 0.47], ["Ga", 0.1667, 0.6667, 0.4286], ["Ga", 0.3333, 1.0, 0.4286], ["Ga", 0.1667, 0.1667, 0.4286], ["Ga", 0.3333, 0.5, 0.4286], ["Ga", 0.5, 0.8333, 0.4286], ["Ga", 0.5, 0.3333, 0.4286], ["Ga", 0.6667, 0.6667, 0.4286], ["Ga", 0.8333, 1.0, 0.4286], ["Ga", 0.6667, 0.1667, 0.4286], ["Ga", 0.8333, 0.5, 0.4286], ["Ga", 0.0, 0.8333, 0.4286], ["Ga", 1.0, 0.3333, 0.4286], ["N", 0.0, 0.5, 0.4151], ["N", 0.1667, 0.8333, 0.4151], ["N", 0.0, 0.0, 0.4151], ["N", 0.1667, 0.3333, 0.4151], ["N", 0.3333, 0.6667, 0.4151], ["N", 0.3333, 0.1667, 0.4151], ["N", 0.5, 0.5, 0.4151], ["N", 0.6667, 0.8333, 0.4151], ["N", 0.5, 0.0, 0.4151], ["N", 0.6667, 0.3333, 0.4151], ["N", 0.8333, 0.6667, 0.4151], ["N", 0.8333, 0.1667, 0.4151], ["Ga", 0.0, 0.5, 0.3737], ["Ga", 0.1667, 0.8333, 0.3737], ["Ga", 0.0, 0.0, 0.3737], ["Ga", 0.1667, 0.3333, 0.3737], ["Ga", 0.3333, 0.6667, 0.3737], ["Ga", 0.3333, 0.1667, 0.3737], ["Ga", 0.5, 0.5, 0.3737], ["Ga", 0.6667, 0.8333, 0.3737], ["Ga", 0.5, 0.0, 0.3737], ["Ga", 0.6667, 0.3333, 0.3737], ["Ga", 0.8333, 0.6667, 0.3737], ["Ga", 0.8333, 0.1667, 0.3737], ["N", 0.1667, 0.6667, 0.3602], ["N", 0.3333, 1.0, 0.3602], ["N", 0.1667, 0.1667, 0.3602], ["N", 0.3333, 0.5, 0.3602], ["N", 0.5, 0.8333, 0.3602], ["N", 0.5, 0.3333, 0.3602], ["N", 0.6667, 0.6667, 0.3602], ["N", 0.8333, 1.0, 0.3602], ["N", 0.6667, 0.1667, 0.3602], ["N", 0.8333, 0.5, 0.3602], ["N", 0.0, 0.8333, 0.3602], ["N", 1.0, 0.3333, 0.3602], ["H", 0.3333, 1.0, 0.3386], ["H", 0.1667, 0.1667, 0.3386], ["H", 0.3333, 0.5, 0.3386], ["H", 0.5, 0.8333, 0.3386], ["H", 0.6667, 0.6667, 0.3386], ["H", 0.6667, 0.1667, 0.3386], ["H", 0.8333, 0.5, 0.3386], ["H", 0.0, 0.8333, 0.3386], ["H", 1.0, 0.3333, 0.3386], ["Ga", 0.0055, 0.507, 0.9999], ["Ga", 0.1701, 0.84, 0.9965], ["Ga", 0.9984, 0.0061, 0.9972], ["Ga", 0.174, 0.3404, 0.9988], ["Ga", 0.338, 0.6777, 0.9983], ["Ga", 0.3237, 0.1642, 0.9989], ["Ga", 0.5044, 0.5074, 0.9981], ["Ga", 0.6708, 0.8382, 0.9978], ["Ga", 0.5049, 0.0141, 0.9997], ["Ga", 0.6756, 0.3403, 0.0095], ["Ga", 0.8299, 0.6605, 0.9988], ["Ga", 0.8393, 0.1722, 0.0008], ["N", 0.1716, 0.6754, 0.0125], ["N", 0.3322, 0.0035, 0.0132], ["N", 0.1648, 0.171, 0.0135], ["N", 0.3398, 0.5101, 0.0126], ["N", 0.5048, 0.8434, 0.0117], ["N", 0.5018, 0.3354, 0.0117], ["N", 0.668, 0.6704, 0.0132], ["N", 0.834, 0.003, 0.0134], ["N", 0.6733, 0.1719, 0.0153], ["N", 0.8427, 0.5054, 0.0158], ["N", 0.9995, 0.8348, 0.0105], ["N", 0.0072, 0.3411, 0.0134], ["Ga", 0.1681, 0.6688, 0.0541], ["Ga", 0.3323, 0.9996, 0.0543], ["Ga", 0.1652, 0.1669, 0.0544], ["Ga", 0.3338, 0.5017, 0.0541], ["Ga", 0.501, 0.8343, 0.0538], ["Ga", 0.497, 0.3334, 0.0551], ["Ga", 0.6668, 0.6676, 0.0542], ["Ga", 0.8336, 0.9995, 0.0543], ["Ga", 0.6674, 0.1646, 0.0563], ["Ga", 0.8374, 0.5035, 0.0566], ["Ga", 0.0005, 0.8342, 0.0531], ["Ga", 0.0015, 0.3346, 0.0545], ["N", 0.0, 0.5, 0.0685], ["N", 0.1667, 0.8333, 0.0685], ["N", 0.0, 0.0, 0.0685], ["N", 0.1667, 0.3333, 0.0685], ["N", 0.3333, 0.6667, 0.0685], ["N", 0.3333, 0.1667, 0.0685], ["N", 0.5, 0.5, 0.0685], ["N", 0.6667, 0.8333, 0.0685], ["N", 0.5, 0.0, 0.0685], ["N", 0.6667, 0.3333, 0.0685], ["N", 0.8333, 0.6667, 0.0685], ["N", 0.8333, 0.1667, 0.0685], ["Ga", 0.0, 0.5, 0.1099], ["Ga", 0.1667, 0.8333, 0.1099], ["Ga", 0.0, 0.0, 0.1099], ["Ga", 0.1667, 0.3333, 0.1099], ["Ga", 0.3333, 0.6667, 0.1099], ["Ga", 0.3333, 0.1667, 0.1099], ["Ga", 0.5, 0.5, 0.1099], ["Ga", 0.6667, 0.8333, 0.1099], ["Ga", 0.5, 0.0, 0.1099], ["Ga", 0.6667, 0.3333, 0.1099], ["Ga", 0.8333, 0.6667, 0.1099], ["Ga", 0.8333, 0.1667, 0.1099], ["N", 0.1667, 0.6667, 0.1234], ["N", 0.3333, 1.0, 0.1234], ["N", 0.1667, 0.1667, 0.1234], ["N", 0.3333, 0.5, 0.1234], ["N", 0.5, 0.8333, 0.1234], ["N", 0.5, 0.3333, 0.1234], ["N", 0.6667, 0.6667, 0.1234], ["N", 0.8333, 1.0, 0.1234], ["N", 0.6667, 0.1667, 0.1234], ["N", 0.8333, 0.5, 0.1234], ["N", 0.0, 0.8333, 0.1234], ["N", 1.0, 0.3333, 0.1234], ["Ga", 0.1667, 0.6667, 0.1648], ["Ga", 0.3333, 1.0, 0.1648], ["Ga", 0.1667, 0.1667, 0.1648], ["Ga", 0.3333, 0.5, 0.1648], ["Ga", 0.5, 0.8333, 0.1648], ["Ga", 0.5, 0.3333, 0.1648], ["Ga", 0.6667, 0.6667, 0.1648], ["Ga", 0.8333, 1.0, 0.1648], ["Ga", 0.6667, 0.1667, 0.1648], ["Ga", 0.8333, 0.5, 0.1648], ["Ga", 0.0, 0.8333, 0.1648], ["Ga", 1.0, 0.3333, 0.1648], ["N", 0.0, 0.5, 0.1783], ["N", 0.1667, 0.8333, 0.1783], ["N", 0.0, 0.0, 0.1783], ["N", 0.1667, 0.3333, 0.1783], ["N", 0.3333, 0.6667, 0.1783], ["N", 0.3333, 0.1667, 0.1783], ["N", 0.5, 0.5, 0.1783], ["N", 0.6667, 0.8333, 0.1783], ["N", 0.5, 0.0, 0.1783], ["N", 0.6667, 0.3333, 0.1783], ["N", 0.8333, 0.6667, 0.1783], ["N", 0.8333, 0.1667, 0.1783], ["Ga", 0.0, 0.5, 0.2197], ["Ga", 0.1667, 0.8333, 0.2197], ["Ga", 0.0, 0.0, 0.2197], ["Ga", 0.1667, 0.3333, 0.2197], ["Ga", 0.3333, 0.6667, 0.2197], ["Ga", 0.3333, 0.1667, 0.2197], ["Ga", 0.5, 0.5, 0.2197], ["Ga", 0.6667, 0.8333, 0.2197], ["Ga", 0.5, 0.0, 0.2197], ["Ga", 0.6667, 0.3333, 0.2197], ["Ga", 0.8333, 0.6667, 0.2197], ["Ga", 0.8333, 0.1667, 0.2197], ["N", 0.1667, 0.6667, 0.2333], ["N", 0.3333, 1.0, 0.2333], ["N", 0.1667, 0.1667, 0.2333], ["N", 0.3333, 0.5, 0.2333], ["N", 0.5, 0.8333, 0.2333], ["N", 0.5, 0.3333, 0.2333], ["N", 0.6667, 0.6667, 0.2333], ["N", 0.8333, 1.0, 0.2333], ["N", 0.6667, 0.1667, 0.2333], ["N", 0.8333, 0.5, 0.2333], ["N", 0.0, 0.8333, 0.2333], ["N", 1.0, 0.3333, 0.2333], ["H", 0.3333, 1.0, 0.2548], ["H", 0.1667, 0.1667, 0.2548], ["H", 0.3333, 0.5, 0.2548], ["H", 0.5, 0.8333, 0.2548], ["H", 0.6667, 0.6667, 0.2548], ["H", 0.6667, 0.1667, 0.2548], ["H", 0.8333, 0.5, 0.2548], ["H", 0.0, 0.8333, 0.2548], ["H", 1.0, 0.3333, 0.2548], ["Sc", 0.8758, 0.5305, 0.7174], ["Nd", 0.3368, 0.47, 0.8114], ["O", 0.2441, 0.9102, 0.7338], ["O", 0.5055, 0.7324, 0.8195], ["O", 0.6464, 0.7343, 0.7681], ["O", 0.0007, 0.1758, 0.6806], ["Nd", 0.2484, 0.7133, 0.7248], ["O", 0.096, 0.3063, 0.7717], ["O", 0.1232, 0.722, 0.8102], ["O", 0.1579, 0.9666, 0.8543], ["Nd", 0.6657, 0.4341, 0.7876], ["O", 0.7914, 0.1084, 0.6306], ["O", 0.4852, 0.0013, 0.6322], ["Nd", 0.1152, 0.36, 0.8758], ["O", 0.4797, 0.2489, 0.8544], ["Sc", 0.4117, 0.9436, 0.9319], ["O", 0.6792, 0.4775, 0.7396], ["O", 0.836, 0.6757, 0.7957], ["O", 0.0047, 0.6081, 0.7537], ["Nd", 0.6505, 0.669, 0.7173], ["Sc", 0.1208, 0.1348, 0.6521], ["O", 0.8763, 0.3583, 0.7084], ["Sc", 0.274, 0.1848, 0.8538], ["Sc", 0.6377, 0.493, 0.6538], ["Nd", 0.0443, 0.48, 0.7926], ["O", 0.4953, 0.5164, 0.6317], ["O", 0.6812, 0.0456, 0.6846], ["Nd", 0.5624, 0.4863, 0.869], ["O", 0.7908, 0.3186, 0.8036], ["O", 0.9955, 0.0219, 0.959], ["O", 0.7658, 0.0268, 0.8663], ["O", 0.9232, 0.2575, 0.9072], ["O", 0.0691, 0.9719, 0.7702], ["Sc", 0.4895, 0.7747, 0.7744], ["O", 0.2067, 0.5105, 0.6883], ["O", 0.2034, 0.2161, 0.8181], ["O", 0.4947, 0.1623, 0.7037], ["O", 0.2515, 0.7969, 0.9017], ["Nd", 0.8484, 0.9551, 0.7657], ["O", 0.7754, 0.5767, 0.9642], ["O", 0.821, 0.949, 0.814], ["O", 0.7104, 0.8082, 0.6767], ["O", 0.3385, 0.6954, 0.9577], ["Nd", 0.1443, 0.0267, 0.9267], ["Nd", 0.9472, 0.7818, 0.6642], ["O", 0.6395, 0.3962, 0.9051], ["Nd", 0.2476, 0.8328, 0.8505], ["O", 0.1347, 0.0031, 0.6818], ["Nd", 0.6051, 0.0568, 0.7287], ["Nd", 0.9296, 0.9507, 0.8599], ["O", 0.188, 0.3718, 0.9604], ["O", 0.7157, 0.734, 0.8577], ["O", 0.1463, 0.8009, 0.6359], ["Sc", 0.1638, 0.6703, 0.9354], ["Sc", 0.3566, 0.54, 0.9374], ["O", 0.4931, 0.4953, 0.9587], ["Nd", 0.3472, 0.0171, 0.6669], ["Nd", 0.5475, 0.8594, 0.6548], ["O", 0.1443, 0.4735, 0.8338], ["Nd", 0.5594, 0.8168, 0.8703], ["O", 0.8906, 0.8848, 0.9081], ["Nd", 0.8021, 0.031, 0.9267], ["Nd", 0.5354, 0.2979, 0.9464], ["O", 0.1262, 0.1554, 0.886], ["Nd", 0.0599, 0.3119, 0.7205], ["Sc", 0.0283, 0.7664, 0.781], ["O", 0.1971, 0.1879, 0.7304], ["O", 0.4968, 0.8137, 0.731], ["Sc", 0.1604, 0.642, 0.6588], ["O", 0.5668, 0.5121, 0.8194], ["O", 0.41, 0.3232, 0.7726], ["O", 0.6643, 0.3395, 0.6358], ["O", 0.3322, 0.6474, 0.6345], ["O", 0.5073, 0.622, 0.9055], ["O", 0.5218, 0.078, 0.9633], ["Nd", 0.5899, 0.1699, 0.882], ["O", 0.1796, 0.5079, 0.9151], ["O", 0.412, 0.1054, 0.9131], ["Sc", 0.197, 0.1934, 0.7757], ["O", 0.7677, 0.579, 0.6875], ["O", 0.0492, 0.6657, 0.6915], ["O", 0.4933, 0.9769, 0.8482], ["O", 0.6184, 0.989, 0.7768], ["Sc", 0.69, 0.723, 0.8139], ["Sc", 0.1149, 0.9777, 0.7252], ["O", 0.3355, 0.4036, 0.8609], ["O", 0.9991, 0.481, 0.6355], ["O", 0.0129, 0.5199, 0.9605], ["O", 0.1858, 0.3294, 0.6338], ["O", 0.8402, 0.095, 0.7315], ["O", 0.5726, 0.965, 0.9097], ["O", 0.4717, 0.4741, 0.6881], ["O", 0.7943, 0.6416, 0.6306], ["O", 0.9809, 0.9725, 0.6318], ["O", 0.3098, 0.1739, 0.9605], ["Nd", 0.7157, 0.6825, 0.9319], ["O", 0.2898, 0.6134, 0.7718], ["Sc", 0.3295, 0.4839, 0.6579], ["Sc", 0.012, 0.3534, 0.9429], ["Nd", 0.816, 0.2768, 0.66], ["O", 0.8902, 0.8673, 0.7208], ["O", 0.3484, 0.8136, 0.6795], ["O", 0.1919, 0.8502, 0.9565], ["Sc", 0.8359, 0.002, 0.694], ["Nd", 0.444, 0.3128, 0.7235], ["Nd", 0.7036, 0.0828, 0.8188], ["O", 0.6825, 0.8324, 0.9592], ["O", 0.302, 0.1501, 0.6344], ["O", 0.8485, 0.1919, 0.9627]]}, "definitions": "The barrier for holes is the channel's valence edge less the insulator's, and that for electrons is the insulator's conduction edge less the channel's. By our own rule, the glass's valence edge passes over one filled level for every 20 anions, which in oxides usually puts it 0.2 to 0.7 eV under the highest, and with nitrogen can put it further. Its conduction edge passes over up to as many empty levels that are spread over fewer than ten atoms.", "run_times": ["r²SCAN and HSE06 on the channel's crystal in our DFT code (4 atoms): 11 s on 16 vCPUs (Intel Xeon).", "melt, quench and vibrations of the glass with PET-MAD, 6 runs (100 atoms): 854 to 1,808 s each on 4 vCPUs (AMD EPYC, Intel Xeon).", "r²SCAN relaxation of the glass in our DFT code, 6 runs (100 atoms): 264 to 701 s each on 16 vCPUs (AMD EPYC, Intel Xeon).", "levels of the glass in our DFT code, once with HSE06 and twice with dielectric-dependent PBE0, 6 runs (100 atoms): 231 to 474 s each on 16 vCPUs (AMD EPYC, Intel Xeon).", "melt and quench of the insulator on the channel with PET-MAD, 10 runs (277 atoms): 620 to 1,529 s each on 16 vCPUs (AMD EPYC, Intel Xeon).", "r²SCAN relaxation of the stack in our DFT code, 10 runs (367 atoms): 399 to 919 s each on 16 vCPUs (AMD EPYC, Intel Xeon)."]}